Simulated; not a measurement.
{"formula": "KLi2Bi", "space_group": "Pmmn", "property": "spin–orbit splittings at the band edges", "method": {"name": "r²SCAN with spin–orbit coupling", "program": "dft", "known_error": "In our tests on 11 semiconductors with no atom heavier than tellurium, r²SCAN's split-off energies were typically 5% under the measured ones (in Carrier and Wei, arXiv:cond-mat/0403409), while its gaps are usually too narrow, and its spin splittings have had only one test against measurement (Sakano et al., arXiv:1205.3005)."}, "notes": ["The bands, and so the gap, were made self-consistent with spin–orbit coupling, with no atom moved.", "The crystal has an inversion, which with time reversal keeps every level twofold, so no band's spins are split.", "The remaining notes are on the crystal's structure and ground state.", "The ground state's two gaps alone don't show whether spin–orbit coupling has inverted the bands.", "Without spin–orbit coupling, the gap in r²SCAN+rVV10 of a compound of Pb, Bi or Po can be far wider than the real one, as it is in PbTe and Bi₂Te₃.", "With spin–orbit coupling a gap in r²SCAN+rVV10 is usually too narrow, unless the bands are inverted, so it needn't be nearer the real one than the gap without."], "caution": "Some of these results are doubtful; see the notes after them.", "structure": {"origin_choice": 2, "cell": {"a": 4.858, "b": 7.163, "c": 6.544}, "sites": [["K", "2a", 0.25, 0.25, 0.1118], ["Li", "4e", 0.25, 0.0506, 0.6044], ["Bi", "2b", 0.25, 0.75, 0.3178]], "relaxed_in": "r²SCAN+rVV10", "starting_structure": "a calculated one, made by putting other elements into a structure from the Materials Project or the Crystallography Open Database and relaxing it with the learned potential PET-OMat"}, "values": {"r²SCAN_gap_without_the_coupling_eV": 0.8, "r²SCAN_gap_with_the_coupling_eV": 0.52, "valence_top_at": "Γ", "conduction_bottom_at": "Γ", "valence_spin_splitting_meV": 0, "valence_spin_splitting_coefficient_α_eV_Å": 0, "conduction_spin_splitting_meV": 0, "conduction_spin_splitting_coefficient_α_eV_Å": 0}, "ground_state": {"method": "r²SCAN+rVV10", "program": "dft", "energy_above_hull_meV_per_atom": 0, "magnetic_order": "none"}, "notes_on_the_results": {"notes": ["In so narrow a gap the coupling may have inverted the bands, which this calculation doesn't check.", "Without the coupling, neither edge is a threefold level that lies clear of the other bands, so no split-off energy is given.", "The remaining notes are on the crystal's structure and ground state.", "Learned potentials relaxed some other structures of this formula and put them higher, and DFT didn't calculate them, so one may still be lower."]}, "run_times": {"this_property": ["r²SCAN single point, 2 runs (8 atoms): 8 s (48 k-points) and 15 s (180 k-points) on 4 vCPUs (Intel Xeon).", "r²SCAN single point with band energies (8 atoms, 120 k-points, bands at 116 k-points): 6 s on 16 vCPUs (Intel Xeon).", "r²SCAN single point with band energies (8 atoms, 120 k-points, bands at 4 k-points): 11 s on 4 vCPUs (Intel Xeon).", "r²SCAN+SOC single point with band energies (8 atoms, 72 k-points, with a search for the band edges over many further k-points): 7 s on 16 vCPUs (Intel Xeon).", "Together these used 5.7 vCPU-minutes."]}}